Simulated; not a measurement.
{"formula": "LiNbOsGe", "space_group": "F-43m", "property": "relaxed structure and formation energy", "method": {"name": "r²SCAN", "program": "dft", "known_error": "On alloys and other crystals with few anions or none in our tests, it missed measured formation enthalpies by 0.05 eV per atom and volumes by 1.5% on average. Its competing phases and elements may have used any of our builds. Put on one zero, their energies agreed within 0.13 meV per atom in nine of ten, but about one magnetic run in fifty ended in another state."}, "notes": ["A learned potential took the relaxation's first steps, and DFT finished it. No distortion of lower symmetry was looked for, except any that an order of spins or orbitals brings, so the crystal may be unstable against one.", "The values with spin–orbit coupling rest on a further run, with no atom moved. All the others leave it out.", "The hull is built from a list of measured and predicted phases of these elements, in the same method. Most of those were relaxed by a learned potential and then loosely by DFT, which in a few left the potential's cell as it was.", "In our tests the cohesive energies of 22 transition metals missed by 0.4 eV per atom on average, and a compound carries its elements' errors in proportion.", "The formation energy is relative to bcc Li, bcc Nb, hcp Os and diamond Ge.", "Our list of phases has no other structure of this formula, so none was compared.", "In an intermetallic compound, boride, carbide or silicide of a transition metal, the gap in r²SCAN can be too wide as well as too narrow."], "caution": "Some of these results are doubtful; see the notes after them.", "values": {"formation_energy_eV_per_atom": -0.424, "energy_above_hull_meV_per_atom": 0, "cohesive_energy_eV_per_atom": 5.43, "band_gap_eV": 0.49, "gap_is_direct": false, "least_direct_gap_eV": 1.68, "density_g_per_cm3": 10.53, "volume_Å3_per_atom": 14.31, "magnetic_order": "none", "formation_energy_with_spin_orbit_eV_per_atom": -0.415, "band_gap_with_spin_orbit_eV": 0.46, "least_direct_gap_with_spin_orbit_eV": 1.57, "dimensions_of_bonding": 3, "is_polar": false, "nearest_neighbours_Å": {"Li–Ge": 2.65, "Li–Nb": 2.65, "Nb–Os": 2.65}, "neighbours": {"Li": "4 Nb at 2.65 Å, 4 Ge at 2.65 Å and 6 Os at 3.06 Å", "Nb": "4 Li at 2.65 Å, 4 Os at 2.65 Å and 6 Ge at 3.06 Å", "Os": "4 Nb at 2.65 Å, 4 Ge at 2.65 Å and 6 Li at 3.06 Å", "Ge": "4 Li at 2.65 Å, 4 Os at 2.65 Å and 6 Nb at 3.06 Å"}, "lowest_mixture_of_other_formulas": [{"formula": "Nb5Ge3", "space_group": "I4/mcm", "share_of_atoms": 0.4, "formation_energy_eV_per_atom": -0.555, "structure_is_from": "Alexandria"}, {"formula": "Li13Ge5", "space_group": "P-3m1", "share_of_atoms": 0.257, "formation_energy_eV_per_atom": -0.39, "structure_is_by_analogy": true}, {"formula": "Os", "share_of_atoms": 0.25}, {"formula": "Li9Ge4", "space_group": "C2/m", "share_of_atoms": 0.093, "formation_energy_eV_per_atom": -0.388, "structure_is_by_analogy": true}], "energy_above_that_mixture_meV_per_atom": -66}, "structure": {"cell": {"a": 6.117}, "sites": [["Li", "4a", 0, 0, 0], ["Nb", "4c", 0.25, 0.25, 0.25], ["Os", "4b", 0.5, 0.5, 0.5], ["Ge", "4d", 0.75, 0.75, 0.75]], "relaxed_in": "r²SCAN", "before_relaxation": {"source": "a calculated one from the Alexandria database", "space_group": "F-43m", "cell": {"a": 6.161}, "sites": [["Li", "4a", 0, 0, 0], ["Nb", "4c", 0.25, 0.25, 0.25], ["Os", "4b", 0.5, 0.5, 0.5], ["Ge", "4d", 0.75, 0.75, 0.75]]}}, "notes_on_the_results": {"notes": ["With a gap as narrow as this crystal's, r²SCAN can put the wrong valley lowest, as it does in Ge.", "No moments survive from a start with parallel spins.", "The band gap is indirect, from L to X. The least direct gap lies at a point near k = (0.81, 0.45, 0). Here k is in the reciprocal axes of the conventional cell."]}, "run_times": {"relaxation_and_ground_state": ["The learned potential PET-MAD, first guess at the structure, which DFT may not use (4 atoms): 13 s on 4 vCPUs (AMD EPYC).", "r²SCAN single point, 4 runs (4 atoms): from 5 s (6×6×6 k-mesh) to 10 s (864 k-points) on 4 vCPUs (Intel Xeon), summing to 32 s.", "r²SCAN relaxation (4 atoms, 7×7×7 k-mesh, 5 steps): 9 s on 4 vCPUs (Intel Xeon).", "r²SCAN single point with band energies, 3 runs (4 atoms, 7×7×7 k-mesh): from 7 s (bands at 46 k-points) to 9 s (bands at 19 k-points) on 4 vCPUs (Intel Xeon), summing to 25 s.", "r²SCAN+SOC single point with band energies (4 atoms, 6×6×6 k-mesh, bands at 10 k-points): 8 s on 4 vCPUs (Intel Xeon).", "Together these used 5.8 vCPU-minutes."]}}